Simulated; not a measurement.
{"formula": "Cr5Rh", "space_group": "P4/mmm", "property": "magnetic ground state among collinear orders", "method": {"name": "r²SCAN", "program": "dft", "known_error": "On metals of V to Ni other than oxides and halides in our tests, it told rightly whether a magnet has a net moment or is an antiferromagnet in 82 of 96, made strong magnets' net moments 14% too large on average, and gave moments to 13 of 22 that have no magnetic order. Its competing phases and elements may have used any of our builds. Put on one zero, their energies agreed within 0.13 meV per atom in nine of ten, but about one magnetic run in fifty ended in another state."}, "notes": ["The moments are spins alone, and a site's is that within a sphere whose radius is about 0.4 of its atom's shortest bond.", "A label such as Cr1 counts that element's sites, in the structure's order.", "The polarisation is averaged over about 0.1 eV.", "Moments that are too large can reverse the polarisation's sign, as they do in iron.", "r²SCAN puts the magnetic metals Cr, Fe and Co too low in energy beside many of their compounds, so one that has been made can seem unstable, most of all where that element is among its competing phases.", "In our tests r²SCAN made most magnetic metals' net moments too large, a few by over half. A weak moment can be several times too large, and even a large one may not be real.", "r²SCAN's large moments on Cr made several metals' volumes over 5% too large in our tests."], "caution": "Some of these results are doubtful; see the notes after them.", "structure": {"cell": {"a": 2.967, "c": 9.015}, "sites": [["Cr", "1a", 0, 0, 0], ["Cr", "2g", 0, 0, 0.3234], ["Cr", "2h", 0.5, 0.5, 0.1645], ["Rh", "1d", 0.5, 0.5, 0.5]], "relaxed_in": "r²SCAN", "starting_structure": "a calculated one from the Alexandria database"}, "values": {"magnetic_order": "ferrimagnetic", "kind_of_order_is_decided_in_this_method": true, "net_moment_μB_per_formula_unit": 3.17, "magnetisation_T": 0.46, "site_moments_μB": {"Cr1": 2.52, "Cr2": 2.63, "Cr3": -2.48, "Rh": 0.29}, "spin_polarisation_at_fermi_level_percent": 84, "list_of_orders": [{"order": "the ground state's order (spins opposed in all of the Cr2–Cr3 pairs at 2.54 Å, all of the Cr1–Cr3 pairs at 2.57 Å, none of the Cr1–Cr2 pairs at 2.92 Å, none of the Cr3–Cr3 pairs at 2.97 Å and none of the Cr2–Cr2 pairs at 3.18 Å)", "energy_meV_per_magnetic_atom": 0}, {"order": "spins opposed in all of the Cr2–Cr3 pairs at 2.54 Å, all of the Cr1–Cr3 pairs at 2.57 Å, none of the Cr1–Cr2 pairs at 2.92 Å, none of the Cr3–Cr3 pairs at 2.97 Å and all of the Cr2–Cr2 pairs at 3.18 Å", "energy_meV_per_magnetic_atom": 21}, {"order": "spins opposed in all of the Cr2–Cr3 pairs at 2.54 Å, half of the Cr1–Cr3 pairs at 2.57 Å, half of the Cr1–Cr2 pairs at 2.92 Å, 1/5 of the Cr3–Cr3 pairs at 2.97 Å and all of the Cr2–Cr2 pairs at 3.18 Å", "energy_meV_per_magnetic_atom": 247}]}, "ground_state": {"method": "r²SCAN", "program": "dft", "energy_above_hull_meV_per_atom": 79}, "notes_on_the_results": {"notes": ["By their coarse meshes of k-points, the list's energies can be several meV off.", "Spins are opposed in all of the Cr2–Cr3 pairs at 2.54 Å and in all of the Cr1–Cr3 pairs at 2.57 Å.", "This is the lowest state found from 30 collinear starts. The list's distances and energies, per Cr, are from rougher runs with fewer k-points, on the structure relaxed from parallel spins. Some spins of a parallel start turned over by themselves, so there is no relaxed parallel state to compare with. The list leaves out further states, from +376 up."]}}